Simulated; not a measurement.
{"material": "NbN on GaSb(001)", "family": "semiconductors under one contact", "design": {"semiconductor": "GaSb", "face": "(001)", "contact": "NbN"}, "name": "NbN on GaSb(001)", "semiconductor": "GaSb", "semiconductor_face": "(001)", "contact": "NbN", "contact_structure": "rock salt", "contact_space_group": "Fm-3m", "spin": "none, so any magnetic order is left out", "terminating_element": null, "segregated_element": null, "method": "Periodic cells of alternating semiconductor and contact, each with two interfaces and its own orientation of the contact, which takes the strain. The learned potential PET-MAD chose each cell's endings and arrangement. Our DFT code then relaxed all but the semiconductor's middle in r²SCAN (PAW, 480 eV). A barrier joins r²SCAN's Fermi level to the bulk's HSE06 band edges through the electrostatic potential in that middle, with spin–orbit coupling in the valence edge. It and the interface energy are means of the cell's two interfaces. The interface energy is against the bulk semiconductor and a bulk supercell of the strained contact that is free to distort, at the chemical potentials given, which are in the middle of any range that is left free, and against the pure element for any added atoms. That supercell has the area in which the cell was searched, and is at least 8 Å thick. The interface energy with no reservoir has each cell at the potentials that favour it least, of those that the two crystals allow. A relaxation has settled once its forces are under 0.12 eV/Å and the next step promises under 0.03 eV, or once they are under 0.35 eV/Å and two steps have gained under 0.03 eV.", "check_against_measurements": {"summary": "The calculated electron barriers were compared with 84 published values, for cleanly laid metals and a few silicides on 16 semiconductors, and their difference between two semiconductors under one contact was 0.42 eV off (root mean square), or 0.38 eV without two partly finished cases. Diamond, SiC, GaN and ZnO were then set aside, as their barriers had been 0.6 to 1.2 eV off in separate checks of changing the contact, and on the other eleven it was 0.30 eV off, against 0.58 eV for predicting none, with barriers that were 0.16 eV too low on average, and nearly 0.4 eV on ZnS, ZnTe and CdTe. The difference between two contacts on one III–V crystal was worse than predicting none, and so was that between two nitrides or other such compounds on Si or Ge. On Ge, counting a later comparison, six of the seven contacts that were calculated under 0.35 eV measure 0.49 to 0.60. The ordered alloys, InAs, GaSb, AlSb, AlP, BP, BAs, BeTe, CdSe, the polar faces of CdS, compound contacts on any of these but Si and Ge, hole barriers, interface energies and the effect of changing the face are unchecked.", "properties": {"electron barrier": {"bar": "missed, with an error in a change of 0.42 eV, against a bar of 0.40 and 1.50 for predicting no change, once two partly finished cases are counted", "least_change_taken_as_resolved": "0.45 eV"}}, "failed": {"a barrier's change between two contacts on one III–V crystal": "an error in a change of 0.22 eV, against a bar of 0.40 and 0.17 for predicting no change", "a barrier's change between two nitrides or other such compounds on Si or Ge": "an error in a change of 0.36 eV, against a bar of 0.40 and 0.26 for predicting no change"}}, "notes": ["with one cell, the barrier is that of the arrangement found, and another search could give a different one", "every interface is clean and at 0 K; the search lets the outer 3 to 4 Å of each crystal mix, which for a reactive metal can take up most or all of the contact, as that may be only 11 Å thick", "the search is short and can miss the lowest arrangement, and the barriers have no image lowering or band bending", "the k-mesh is shifted to leave out the zone's centre, so states at a band's very edge aren't sampled; a negative barrier means that the Fermi level lies in the band, and its size is rough", "VASP supplied the band edges' small steps from the k-mesh to the true extrema, and the spin–orbit shift"], "caution": "Some of these results are doubtful; see the notes after them.", "electron_barrier_eV": 0.26, "hole_barrier_eV": 0.28, "hse06_band_gap_eV": 0.54, "interface_energy_J_per_m2": 0.97, "interface_energy_with_no_reservoir_J_per_m2": 1.06, "values_are": "means over the cells", "cells_without_a_result": 0, "barrier_standard_error_eV": 0.14, "barrier_standard_error_is": "from the 0.14 eV by which such a contact's cells usually scatter", "chemical_potentials_against_the_elements_eV": {"Ga": -0.23, "Sb": -0.23, "Nb": -1.11, "N": -1.11}, "cells": [{"contact_face": "(100)", "contact_strains_percent": [-1.7, -1.7], "area_angstrom2": 37.6, "formula": "Ga16N24Nb24Sb18", "electron_barrier_eV": 0.26, "hole_barrier_eV": 0.28, "interface_energy_J_per_m2": 0.97, "k_mesh": [4, 4, 1], "largest_force_eV_per_angstrom": 0.103, "relaxation_settled": true, "thickest_mixed_layer_angstrom": 0.0, "contact_atoms": 48, "contact_atoms_over_3.6_angstrom_from_the_semiconductors": 38, "structure_from_the_learned_potential": {"lattice_angstrom": [[4.336, 4.336, 0.0], [-4.336, 4.336, 0.0], [-0.002, -2.165, 41.505]], "species": ["N", "N", "N", "N", "Nb", "Nb", "Nb", "Nb", "Nb", "Nb", "N", "Nb", "Nb", "N", "N", "N", "Sb", "Sb", "Ga", "Ga", "Sb", "Sb", "Ga", "Ga", "Sb", "Sb", "Ga", "Ga", "Sb", "Sb", "Ga", "Ga", "Sb", "Sb", "Ga", "Ga", "Sb", "Sb", "Ga", "Ga", "Sb", "Sb", "Ga", "Ga", "Sb", "Sb", "Ga", "Ga", "Sb", "Sb", "N", "N", "N", "N", "Nb", "Nb", "Nb", "Nb", "Nb", "Nb", "Nb", "Nb", "N", "N", "N", "N", "N", "N", "N", "N", "Nb", "Nb", "Nb", "Nb", "N", "N", "N", "N", "Nb", "Nb", "Nb", "Nb"], "cartesian_positions_angstrom": [[-0.091, 2.174, -18.228], [-0.091, 6.514, -18.23], [-2.096, 4.346, -18.203], [2.24, 4.346, -18.215], [0.076, 4.347, -18.019], [2.076, 6.511, -17.974], [2.077, 2.18, -17.974], [-4.277, 4.346, -17.955], [-2.212, 4.339, -16.014], [2.175, 4.34, -16.016], [-0.019, 4.339, -15.893], [-0.004, 6.492, -15.932], [-0.004, 2.191, -15.931], [2.162, 6.508, -15.787], [2.162, 2.171, -15.787], [4.321, 4.34, -15.716], [0.002, 5.855, -13.017], [0.002, 2.829, -13.015], [2.169, 6.509, -11.534], [-2.164, 6.51, -11.53], [2.272, 4.342, -9.977], [-2.268, 4.34, -9.978], [0.001, 4.339, -8.532], [-4.334, 4.339, -8.348], [0.0, 2.209, -6.903], [0.0, 6.468, -6.903], [-2.168, 2.168, -5.366], [2.168, 2.168, -5.366], [-2.168, 4.336, -3.833], [2.168, 4.336, -3.833], [0.0, 0.0, -2.3], [0.0, 4.336, -2.3], [0.0, 2.168, -0.766], [0.0, 6.504, -0.766], [-2.168, 2.168, 0.766], [2.168, 2.168, 0.766], [-2.168, 4.336, 2.3], [2.168, 4.336, 2.3], [0.0, 0.0, 3.833], [0.0, 4.336, 3.833], [0.0, 2.168, 5.366], [0.0, 6.504, 5.366], [-2.168, 2.164, 6.963], [2.167, 2.165, 6.849], [-2.172, 4.421, 8.446], [2.164, 4.244, 8.447], [-0.005, 4.33, 10.002], [4.333, 4.328, 10.004], [-0.654, 2.16, 11.482], [0.652, 6.496, 11.483], [2.166, 2.182, 14.186], [-0.004, 4.342, 14.259], [-0.003, 0.008, 14.257], [-2.17, 2.185, 14.362], [-0.021, 2.172, 14.407], [0.016, 6.51, 14.407], [2.166, 4.331, 14.488], [-2.171, 4.376, 14.486], [-2.173, 6.449, 16.426], [-0.013, 4.428, 16.449], [-0.015, 0.09, 16.449], [2.163, 6.434, 16.489], [2.152, 4.267, 16.676], [-2.183, 4.267, 16.675], [-0.011, 6.593, 16.701], [-0.006, 2.257, 16.694], [-0.013, 0.082, 18.722], [-2.179, 2.112, 18.746], [2.155, 2.112, 18.709], [-0.013, 4.417, 18.721], [-2.182, 4.287, 19.01], [-0.005, 2.249, 18.998], [-0.011, 6.583, 19.005], [2.154, 4.279, 19.011], [0.061, 6.513, 21.267], [2.088, 4.348, 21.25], [-2.248, 4.345, 21.252], [0.059, 2.176, 21.232], [-2.114, 2.18, 20.974], [-0.076, 0.006, 20.976], [-0.076, 4.351, 20.975], [2.229, 2.176, 20.965]]}, "structure_relaxed_in_r2scan": {"lattice_angstrom": [[4.336, 4.336, 0.0], [-4.336, 4.336, 0.0], [0.013, -2.154, 41.483]], "species": ["N", "N", "N", "N", "Nb", "Nb", "Nb", "Nb", "Nb", "Nb", "N", "Nb", "Nb", "N", "N", "N", "Sb", "Sb", "Ga", "Ga", "Sb", "Sb", "Ga", "Ga", "Sb", "Sb", "Ga", "Ga", "Sb", "Sb", "Ga", "Ga", "Sb", "Sb", "Ga", "Ga", "Sb", "Sb", "Ga", "Ga", "Sb", "Sb", "Ga", "Ga", "Sb", "Sb", "Ga", "Ga", "Sb", "Sb", "N", "N", "N", "N", "Nb", "Nb", "Nb", "Nb", "Nb", "Nb", "Nb", "Nb", "N", "N", "N", "N", "N", "N", "N", "N", "Nb", "Nb", "Nb", "Nb", "N", "N", "N", "N", "Nb", "Nb", "Nb", "Nb"], "cartesian_positions_angstrom": [[-0.006, 2.154, -18.195], [-0.008, 6.515, -18.174], [-2.178, 4.334, -18.102], [2.165, 4.335, -18.154], [-0.013, 4.343, -17.973], [2.172, 6.494, -17.914], [2.161, 2.173, -17.914], [-4.342, 4.339, -17.888], [-2.229, 4.334, -15.93], [2.23, 4.344, -15.946], [0.002, 4.335, -15.836], [-0.0, 6.498, -15.819], [-0.006, 2.17, -15.823], [2.163, 6.509, -15.662], [2.168, 2.169, -15.68], [4.336, 4.334, -15.531], [0.002, 5.827, -12.922], [0.005, 2.845, -12.925], [2.172, 6.504, -11.47], [-2.166, 6.502, -11.467], [2.276, 4.336, -9.926], [-2.271, 4.334, -9.924], [0.002, 4.335, -8.512], [-4.334, 4.334, -8.304], [0.0, 2.209, -6.886], [0.0, 6.461, -6.885], [-2.168, 2.168, -5.366], [2.168, 2.168, -5.366], [-2.168, 4.336, -3.833], [2.168, 4.336, -3.833], [0.0, 0.0, -2.3], [0.0, 4.336, -2.3], [0.0, 2.168, -0.766], [0.0, 6.504, -0.766], [-2.168, 2.168, 0.766], [2.168, 2.168, 0.766], [-2.168, 4.336, 2.3], [2.168, 4.336, 2.3], [0.0, 0.0, 3.833], [0.0, 4.336, 3.833], [0.0, 2.168, 5.366], [0.0, 6.504, 5.366], [-2.168, 2.166, 6.95], [2.167, 2.167, 6.825], [-2.169, 4.425, 8.406], [2.168, 4.243, 8.408], [-0.002, 4.335, 9.953], [4.336, 4.332, 9.955], [-0.672, 2.166, 11.411], [0.674, 6.499, 11.417], [2.168, 2.166, 14.032], [0.007, 4.335, 14.168], [0.009, 0.004, 14.151], [-2.162, 2.164, 14.326], [-0.002, 2.166, 14.308], [0.008, 6.51, 14.317], [2.177, 4.274, 14.435], [-2.164, 4.392, 14.427], [-2.152, 6.507, 16.378], [0.011, 4.344, 16.412], [-0.001, -0.006, 16.409], [2.171, 6.519, 16.462], [2.176, 4.339, 16.631], [-2.163, 4.346, 16.607], [-0.01, 6.511, 16.708], [0.016, 2.174, 16.648], [0.031, 0.039, 18.682], [-2.192, 2.139, 18.76], [2.139, 2.15, 18.643], [0.027, 4.371, 18.699], [-2.132, 4.327, 19.026], [-0.022, 2.218, 19.002], [-0.052, 6.553, 18.973], [2.21, 4.276, 19.015], [0.028, 6.491, 21.354], [2.144, 4.386, 21.283], [-2.188, 4.376, 21.261], [0.038, 2.15, 21.222], [-2.147, 2.225, 20.952], [-0.036, -0.05, 20.992], [-0.028, 4.336, 20.978], [2.241, 2.224, 20.972]]}}], "notes_on_the_results": {"notes": ["in cell 1 the two interfaces together are rich in the semiconductor's anions, as the search could choose among a face's endings and add atoms; a real contact with fewer to draw on could have another barrier", "at this strain the contact's ideal crystal is unstable, and distorts in the cell as it does in the bulk; the interface energy is rough, since a thin film needn't distort just as that bulk does, and each 0.03 eV an atom between them is worth about 0.3 J/m², or 32% of the interface energy", "the search could add or remove atoms at the chemical potentials given, as if from a reservoir, and the interface energy includes what that gained; had the two crystals been their only source, with pure elements left over, the same cells would give 1.06 J/m², or less if those elements reacted in turn", "the calculated gap is 0.2 to 0.4 eV narrower than the measured one"]}, "run_times": ["structure search with the learned potential PET-MAD, 2 runs (82 to 104 atoms): 448 to 681 s each on 16 vCPUs (AMD EPYC).", "r²SCAN relaxation in our DFT code (82 atoms): 119 s on 16 vCPUs (AMD EPYC).", "r²SCAN single point in our DFT code (82 atoms): 149 s on 16 vCPUs (AMD EPYC).", "relaxation of the strained bulk contact with the learned potential PET-MAD (2 atoms): 17 s on 4 vCPUs (AMD EPYC).", "relaxations of a shaken bulk supercell with the learned potential PET-MAD (32 atoms): 31 s on 16 vCPUs (AMD EPYC).", "r²SCAN relaxation of a bulk supercell of the contact in our DFT code (32 atoms): 56 s on 16 vCPUs (Intel Xeon).", "r²SCAN single point of a bulk supercell of the contact in our DFT code, 2 runs (32 atoms): 56 to 71 s each on 16 vCPUs (Intel Xeon).", "r²SCAN single points of the bulk references in our DFT code (2 atoms): 8 s on 16 vCPUs (Intel Xeon)."]}